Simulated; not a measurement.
{"formula": "K4PaU3O12", "space_group": "Im-3m", "property": "orbital make-up of the electronic states", "method": {"name": "r²SCAN+U (U = 1 eV on uranium), with Löwdin's projections of the states", "program": "dft", "known_error": "We haven't tested it with a U on an f shell, and without a U another choice of orbitals often changes a share by 10 to 60% of itself, and typically moves a centre by 0.1 eV, or by 0.3 for an early metal's d and 0.7 for a metal's p."}, "notes": ["The DFT code projects the states on free atoms' orbitals, made orthogonal by Löwdin's method, and our own script averages over energy, so counts and shares are approximate.", "A shell's centre is the mean energy of the middle 80% of its filled states, over all its element's atoms, and its marks are the means around their 10% and 90% points. Its count includes its share of the bonds, so a formally empty shell has one too.", "What a shell has below the lowest energy that is counted, as in the 2s bands of N, O and F, is left out, so its count can be short.", "Energies are from the valence-band top, and states are counted down to −12 eV, or −17 for K 3p. A shell may have gaps between its marks, so its centre is a mean and needn't be a level. Weight in a distant band can pull a mark far out, and the centre too.", "The U lowers the filled states of the shell that it acts on and raises the empty ones, so these figures depend on its size.", "In reality the 5f states of Pa and U are much changed by spin–orbit coupling and by correlation, which are left out, so their figures are only a rough guide.", "The shares of the highest filled and the lowest empty state are means over any states that are degenerate with them. Those within 0.3 eV can differ, since a flatter band nearby can outweigh that state.", "The rest of the states lies in shells that aren't named, such as most elements' outer s, or in no orbital, as between the atoms. Most metals' empty p shells aren't projected on, so their neighbours' counts and shares take in part of that weight.", "The d shells of Pa and U are wide enough to take in part of the neighbours' states, so their weight in the filled states can be too high.", "The remaining notes are on the crystal's structure and ground state.", "Few compounds of Pa have been made, so a missing competing phase is likelier than usual.", "The ground state's moments on uranium are the spins alone, without the orbital moments that spin–orbit coupling brings. The real moments on uranium, and their order, may be quite different, or they may vanish.", "In our tests on UO₂, CeO₂ and CeF₃, the gap in r²SCAN+U was about 1 to 3 eV too narrow (against the measured gaps in Chen and Kaltsoyannis, J. Phys. Chem. C 126, 11426, 2022; Lukens et al., Chemical Science, 2023; and Itoh et al., Journal of Luminescence, 2009).", "With spin–orbit coupling a gap in r²SCAN+U is usually too narrow, so it needn't be nearer the real one than the gap without.", "r²SCAN+U can choose the wrong magnetic order, or give one to a crystal that really has none."], "caution": "The crystal's structure or ground state is in some doubt; see the notes after the results.", "values": {"filled_shells": {"K 3p": {"electrons_per_atom": 6.0, "centre_eV": -12.91, "lower_mark_eV": -13.0, "upper_mark_eV": -12.9}, "Pa 6d": {"electrons_per_atom": 1.6, "centre_eV": -3.79, "lower_mark_eV": -4.7, "upper_mark_eV": -2.7}, "Pa 5f": {"electrons_per_atom": 1.5, "centre_eV": -2.64, "lower_mark_eV": -3.7, "upper_mark_eV": -1.5}, "U 6d": {"electrons_per_atom": 1.6, "centre_eV": -3.73, "lower_mark_eV": -4.7, "upper_mark_eV": -2.7}, "U 5f": {"electrons_per_atom": 2.5, "centre_eV": -1.49, "lower_mark_eV": -3.4, "upper_mark_eV": 0.0}, "O 2p": {"electrons_per_atom": 4.7, "centre_eV": -2.77, "lower_mark_eV": -4.3, "upper_mark_eV": -1.5}}, "shares_within_0.3_eV_of_the_valence_band_top_percent": {"U 5f": 100}, "shares_within_0.3_eV_of_the_conduction_band_bottom_percent": {"U 5f": 67, "Pa 5f": 28, "O 2p": 2, "U 6d": 1, "the rest": 3}, "shares_of_the_highest_filled_state_percent": {"U 5f": 100}, "shares_of_the_lowest_empty_state_percent": {"U 5f": 76, "Pa 5f": 15, "O 2p": 2, "the rest": 7}}, "structure": {"cell": {"a": 8.64}, "sites": [["K", "8c", 0.25, 0.25, 0.25], ["Pa", "2a", 0, 0, 0], ["U", "6b", 0, 0.5, 0.5], ["O", "12d", 0.25, 0, 0.5], ["O", "12e", 0.2513, 0, 0]], "relaxed_in": "r²SCAN+U (U = 1 eV on uranium)", "starting_structure": "a calculated one from the Alexandria database"}, "ground_state": {"method": "r²SCAN+U", "program": "dft", "energy_above_hull_meV_per_atom": 0, "magnetic_order": "antiferromagnetic"}, "notes_on_the_results": {"notes": ["The highest energy at which K 3p holds most of the states is −12.82 eV, and the next band begins 7.60 eV above that.", "The remaining notes are on the crystal's structure and ground state.", "The electrons with a U may settle in several states, and this is the lowest that a search found in this cell.", "The ground state's band edges weren't searched for again with spin–orbit coupling, so its gap with that may be too wide."]}, "run_times": {"this_property": ["r²SCAN+U single point with density of states (40 atoms, 3×3×3 k-mesh, 7×7×7 k-mesh for the density of states, spin-polarised): 29 s on 16 vCPUs (AMD EPYC)."]}}